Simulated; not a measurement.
{"title": "A matched pair for the selective deposition of Mo: MoCl₅, with no inhibitor, on Mo(110) and on fluorinated Si₃N₄", "precursor": "MoCl₅ [molybdenum pentachloride]", "co-reactant": "H₂ [hydrogen]", "series": ["Selective deposition: each precursor, with no inhibitor, on two surfaces. The first is bare Mo(110), and the second is amorphous Si₃N₄ with 4.3 F and 4.3 NH per nm²", "Selective deposition: MoCl₅ [molybdenum pentachloride], with no inhibitor, on two surfaces. The first is bare Mo(110), and the second is each member in turn"], "method": "Plane-wave PAW DFT, on periodic slabs. Learned potentials quenched any glass and proposed the poses and paths, and r²SCAN+rVV10 refined the lowest, so it gives the structures, bond lengths and charges. The other functionals' energies are single points on those structures, with hybrids only where the slab has a gap. A lower pose or path may exist, and only a few sorts of first reaction were searched.", "known_errors": "Such calculations failed our test of whether they predict a measured selectivity. A kinetic rule, which we fixed beforehand, turned their energies into a call of growth on one surface, on the other, or with no selectivity. It was right for 22 of 50 published cases (44%), where always saying “no selectivity” is right for 25. Of the 25 selective cases it got 6 and had 3 backwards, and it called 9 of the other 25 selective. Where all the functionals agreed it was right for 19 of 38. On 24 further cases it got 11, as does that same guess. This tests the slabs, the energies and that rule together, and says nothing of any one energy's accuracy. The simpler comparisons of rates that are given here weren't tested themselves, and neither they nor the methods' agreement should be read as a forecast of whether or where a film grows. Each surface is one small, ideal patch, which is taken to stay as it is. A rate is that of the most reactive site that was found, however scarce, so a face with few such sites can seem as reactive as one with many. Steps, grain boundaries, dirt, later reactions, the precursor's decomposition in the gas and the growth of nuclei are left out, so a ratio of first steps' rates isn't a film's selectivity. This method's transition states missed our check against measurements: r²SCAN+rVV10 put 18 of 19, mostly of small molecules on silicon and metals, lower against the gas than experiments do, and was off by 0.38 eV on average (76% of their mean size, or 3.7 decades in a rate at 250 °C), and rev-vdW-DF2 by 0.30 eV (59%). A second check judged r²SCAN+rVV10's mean errors by pass marks that we fixed beforehand. Its measurements are mostly of small molecules, and its desorptions mostly of weakly bound ones, near 200 K. The 55 free-energy barriers to desorption from metals were 22% off, mostly too high, which passes, but is no better than guessing one value for all (rev-vdW-DF2 was 30% off, mostly too low, and misses). Without Au and Ag r²SCAN+rVV10's error is 32%, which would miss. The 31 on bare oxides and graphite were 18% off, which passes (rev-vdW-DF2 was 29% off, and misses). The 20 prefactors of desorption were 1.5 decades off, mostly too high, which only just passes, but is no better than guessing one value for all. The 16 free-energy barriers to a first reaction on metals were 26% off, mostly too low, which misses (rev-vdW-DF2 was 26% off, mostly too low, and misses). The 14 free-energy barriers to a layer's decomposition on metals were 51% off, mostly too high, which misses, and is no better than guessing one value for all (rev-vdW-DF2 was 50% off, and misses). The worst was four times too high, in a perfect layer that left its fragments no free site, and 3 more layers gave no value. The 10 chances that a precursor reacts at a collision were 4.2 decades off, too high in 8, which misses, and is no better than guessing one value for all (rev-vdW-DF2 was 4.0 decades off, too high in 8, and misses). About half of those references are our estimates from the dose that saturates a face, whereas the calculation is for its best site. The 12 chances that H₂ or CH₄ reacts at a collision with a metal were 1.6 decades off, too high in 12, which passes (rev-vdW-DF2 was 1.0 decades off, too high in 10, and passes). The 43 full layers' densities were 27% off, which misses. On metals the outcome was right for 42 of 43 molecules that react on heating, and 18 of 27 that leave whole, which misses. Another 5 of its slowest cases hadn't ended. No rate was checked for a precursor of Mo, Ru or Hf, on a native oxide, or for any precursor on a layer. The fluorinated Si₃N₄ slab isn't in its lowest form. The values here count from the slab as it was prepared, unless they say otherwise.", "definitions": "Energies are electronic ones, in eV, with no zero-point term. A binding energy, a top and a reaction energy count from the surface and the molecule apart, and are negative where they lie lower. A reaction's top is its highest saddle, or what stands in for one, and its products may lie higher still. Its barrier is that top above the whole molecule's bound state, as it's given. No barrier was searched between that state and the gas or a path's start, so the desorption barrier is taken as the binding's size. A reaction's values are those of the site where its path was followed, and its product may lie lower at another. A table of the fastest reaction's rates takes each method's own fastest at each temperature. A star marks what is bound to the surface, and ·H a molecule or ligand that has taken up a hydrogen.", "rates": {"about": "Rates are by transition-state theory, from each named method's energies on r²SCAN+rVV10's structures, with a value for each temperature. The spread is the range of the methods' logarithms. rev-vdW-DF2 and optB88-vdW are close kin, so their agreement shows little. Gases are ideal, with their translation, rigid rotation, symmetry number and spin. Calculated vibrations are r²SCAN+rVV10's harmonic ones, of the whole molecule and of the surface's light atoms that it engages. A small imaginary one counts as real, and any under 50 cm⁻¹ is raised to that. Estimated vibrations come from a rule of ours, which turns a gas's rigid motions into soft vibrations and is fitted to calculated ones, so their prefactors are only typical ones. On 919 calculated states, most of them outside that fit, it misses the free energy's thermal part by 12% on average (about 13-fold in a rate at 280 °C), and by far more with bulky ligands, so it's shifted to match a like calculated state where there is one. Every site is taken to cover 0.2 nm², to match the calculated one, to ignore its neighbours and to trap each molecule that strikes it while it's empty. Desorption follows from that by detailed balance. “At once” marks a constant over kT/h, about 10¹³ s⁻¹, where this theory fails and no spread is given. A reaction's rate is how fast an unreacted site is converted for good, if that were its only reaction. A product can fall back until its by-product leaves, or until a further step uses it up, which is assumed to take a second. Only the time that a site spends unreacted is counted, so a rate can exceed that step's. A reaction with no barrier, whose product lies below the bound molecule, is taken straight from the gas, with no wait as that molecule, so its rate is an upper limit. An H atom that splits off an arriving molecule on a metal is assumed not to return. The rate includes the wait for a molecule, so it can't exceed the collisions, and methods that all reach that limit may still differ on the barrier. Tunnelling, other conformers and a weakly bound molecule's free gliding are left out, so the spread isn't the whole error. These are single steps on an ideal face, and not rates of growth.", "celsius": [250, 400, 550], "pressures_Pa": {"precursor": 10, "co-reactant": 100}}, "surfaces": {"Mo(110)": {"is": "bare Mo(110)", "work_function_eV": {"r²SCAN+rVV10": 4.74}}, "fluorinated Si₃N₄": {"is": "amorphous Si₃N₄ with 4.3 F and 4.3 NH per nm²", "note": "This is one patch of 1.2 nm² of one glass, whose sites differ from each other and from other patches'. Its top has tetrahedra that share an edge, which may be unusually reactive.", "slab's_band_edges_from_the_vacuum_eV": {"r²SCAN+rVV10": {"highest_filled": -6.24, "lowest_empty": -2.17}, "HSE06-D3(BJ)": {"highest_filled": -6.92, "lowest_empty": -1.94}}}}, "precursor_on_the_clean_surfaces": {"Mo(110)": {"cell": "1.12 nm², 64 atoms before the gas, 3×3 k-points and 510 eV", "doubts": ["Some of these results are doubtful; see the notes after them."], "whole_molecule": {"held_by": "4 bonds between its Mo and the face's Mo and 8 bonds between its Cl and the face's Mo", "shortest_distances_Å": {"its Mo to the face's Mo": 2.58, "its Cl to the face's Mo": 2.41}, "its_most_stretched_bond": "Mo–Cl, by 16%", "bader_charge_of_the_bound_molecule_e": -1.8, "binding_energy_eV": {"r²SCAN+rVV10": -6.78, "rev-vdW-DF2": -6.31, "optB88-vdW": -6.23, "spread": "0.55 eV (8%)"}, "vibrations": "calculated", "desorption": {"log10_prefactor_per_second_at_400_C": 17.4, "log10_rate_constant_per_second": {"r²SCAN+rVV10": [-46.6, -32.3, -23.3], "rev-vdW-DF2": [-42.0, -28.8, -20.4], "optB88-vdW": [-41.3, -28.2, -19.9], "spread": [5.3, 4.1, 3.4]}}}, "fastest_reaction_by_r²SCAN+rVV10_at_400_C": {"equation": "MoCl₅ → MoCl₄* + Cl*", "doubts": ["Some of these results are doubtful; see the notes after them."], "sort": "scission of its Mo–Cl bond", "bader_charge_of_the_gas's_atoms_at_its_end_e": -2.19, "reaction_energy_eV": {"r²SCAN+rVV10": -7.56, "rev-vdW-DF2": -6.98, "optB88-vdW": -6.85, "spread": "0.71 eV (9%)"}, "vibrations": "calculated", "notes_on_the_results": {"doubts": ["No barrier was found on the path to its product, so its rate is an upper limit."]}}, "log10_rate_of_the_fastest_reaction_per_site_per_second": {"r²SCAN+rVV10": [4.1, 4.1, 4.0], "rev-vdW-DF2": [4.1, 4.1, 4.0], "optB88-vdW": [4.1, 4.1, 4.0], "spread": [0.0, 0.0, 0.0]}, "notes_on_the_results": {"doubts": ["The search for poses also met a reacted state (MoCl₅ → MoCl₃* + Cl* + Cl*) at about -7.7 eV in r²SCAN+rVV10, below the bound molecule and every product on the surface that is given. No path to it is given, so the molecule may be held more firmly than these values and rates suggest."]}}, "fluorinated Si₃N₄": {"cell": "1.16 nm², 95 atoms before the gas, 1×1 k-points and 570 eV", "whole_molecule": {"held_by": "1 bond between its Mo and the face's N and 2 hydrogen bonds between its Cl and the face's H", "shortest_distances_Å": {"its Mo to the face's N": 2.3, "its Cl to the face's H": 2.37}, "its_most_stretched_bond": "Mo–Cl, by 5%", "bader_charge_of_the_bound_molecule_e": -0.15, "binding_energy_eV": {"r²SCAN+rVV10": -0.99, "rev-vdW-DF2": -0.82, "optB88-vdW": -1.02, "HSE06-D3(BJ)": -1.16, "spread": "0.34 eV (34%)"}, "vibrations": "calculated", "desorption": {"log10_prefactor_per_second_at_400_C": 17.4, "log10_rate_constant_per_second": {"r²SCAN+rVV10": [9.2, 11.1, 12.2], "rev-vdW-DF2": [10.8, 12.3, 13.2], "optB88-vdW": [8.9, 10.8, 12.0], "HSE06-D3(BJ)": [7.5, 9.7, 11.1], "spread": [3.3, 2.6, 2.1]}}}, "fastest_reaction_by_r²SCAN+rVV10_at_400_C": {"equation": "N–H* + MoCl₅ → N–MoCl₄* + HCl", "sort": "exchange of its Cl with the face's N–H", "lengths_at_its_top_Å": {"N–H, parting": 1.45, "H–Cl, forming": 1.45, "Mo–N, forming": 2.02}, "barrier_eV": {"r²SCAN+rVV10": 0.93, "rev-vdW-DF2": 0.88, "optB88-vdW": 0.91, "HSE06-D3(BJ)": 0.91, "spread": "0.05 eV (5%)"}, "top_eV": {"r²SCAN+rVV10": -0.06, "rev-vdW-DF2": 0.05, "optB88-vdW": -0.12, "HSE06-D3(BJ)": -0.25, "spread": "0.30 eV"}, "reaction_energy_with_the_by_product_in_the_gas_eV": {"r²SCAN+rVV10": -0.43, "rev-vdW-DF2": -0.35, "optB88-vdW": -0.49, "HSE06-D3(BJ)": -0.73, "spread": "0.38 eV (88%)"}, "desorption_barrier_of_the_by_product_eV": {"r²SCAN+rVV10": 0.42, "rev-vdW-DF2": 0.39, "optB88-vdW": 0.45, "HSE06-D3(BJ)": 0.44, "spread": "0.06 eV (14%)"}, "vibrations": "calculated", "log10_prefactor_per_second_at_400_C": 13.1}, "log10_rate_of_the_fastest_reaction_per_site_per_second": {"r²SCAN+rVV10": [0.5, 0.3, 0.2], "rev-vdW-DF2": [-0.6, -0.6, -0.5], "optB88-vdW": [1.0, 0.7, 0.5], "HSE06-D3(BJ)": [2.3, 1.7, 1.3], "spread": [2.9, 2.3, 1.8]}, "other_reactions": [{"equation": "MoCl₅ → MoCl₄* + Cl*, opening one of the face's Si–N bonds", "r²SCAN+rVV10": {"top_eV": -0.46, "reaction_energy_eV": -0.86}, "notes_on_the_results": {"doubts": ["At 400 °C its product mostly falls back."]}}, {"equation": "F* + MoCl₅ → Cl* + MoFCl₄", "doubts": ["Some of these results are doubtful; see the notes after them."], "r²SCAN+rVV10": {"top_eV": 0.54, "reaction_energy_with_the_by_product_in_the_gas_eV": 0.48}, "notes_on_the_results": {"doubts": ["Another proposed path, which might be lower, came to nothing in DFT."]}}]}}, "co_reactant_on_the_clean_surface": {"Mo(110)": {"cell": "1.12 nm², 64 atoms before the gas, 3×3 k-points and 510 eV", "whole_molecule": {"held_by": "2 bonds between its H and the face's Mo", "shortest_distances_Å": {"its H to the face's Mo": 1.88}, "its_most_stretched_bond": "H–H, by 17%", "bader_charge_of_the_bound_molecule_e": -0.17, "binding_energy_eV": {"r²SCAN+rVV10": -0.5, "rev-vdW-DF2": -0.4, "optB88-vdW": -0.35, "spread": "0.15 eV (30%)"}, "vibrations": "calculated", "desorption": {"log10_prefactor_per_second_at_400_C": 14.4, "log10_rate_constant_per_second": {"r²SCAN+rVV10": [10.2, 11.2, 11.7], "rev-vdW-DF2": [11.1, 11.9, 12.3], "optB88-vdW": [11.6, 12.3, 12.6], "spread": [1.4, 1.1, 0.9]}}}, "fastest_reaction_by_r²SCAN+rVV10_at_400_C": {"equation": "H₂ → H* + H*", "doubts": ["Some of these results are doubtful; see the notes after them."], "sort": "scission of its H–H bond", "lengths_at_its_top_Å": {"H–H, parting": 1.06}, "bader_charge_of_the_gas's_atoms_at_its_end_e": -0.98, "barrier_eV": {"r²SCAN+rVV10": 0.05, "rev-vdW-DF2": 0.07, "optB88-vdW": 0.08, "spread": "0.03 eV"}, "top_eV": {"r²SCAN+rVV10": -0.45, "rev-vdW-DF2": -0.34, "optB88-vdW": -0.27, "spread": "0.18 eV (40%)"}, "reaction_energy_eV": {"r²SCAN+rVV10": -1.62, "rev-vdW-DF2": -1.41, "optB88-vdW": -1.33, "spread": "0.29 eV (18%)"}, "vibrations": "calculated", "log10_prefactor_per_second_at_400_C": 13.0, "notes_on_the_results": {"doubts": ["By r²SCAN+rVV10 at 400 °C its H could return within a second, so its rate holds only if that H is carried off."]}}, "log10_rate_of_the_fastest_reaction_per_site_per_second": {"r²SCAN+rVV10": [6.2, 6.2, 6.1], "rev-vdW-DF2": [6.2, 6.1, 6.0], "optB88-vdW": [6.2, 6.0, 5.9], "spread": [0.0, 0.2, 0.2]}}}, "comparison": {"about": "These are calculated steps on ideal slabs, and no forecast of whether or where a film grows, even where the methods agree. A rule that we built on such steps called 22 of 50 published cases of selective deposition rightly (44%), where always saying “no selectivity” gets 25. What follows comes from the same states as the rates above. The precursor's uptake is how often an empty site gains it for at least a second. Where the bound molecule stays that long, every collision is assumed to count, less any that a calculated saddle before that state turns back. Otherwise it's the collisions times the chance of its likeliest reaction that leaves its central atom there. It has a range where a product can fall back or carry that atom off, or where the whole molecule, if it ignored its neighbours, would fill most sites but leaves within a second, as the further step that uses that state up takes a second or no time. Where r²SCAN+rVV10 has a by-product leave within that second, its calculated exit is the further step, and gives no range.", "log10_of_the_precursor's_uptake_on_Mo(110)_over_that_on_fluorinated Si₃N₄": {"r²SCAN+rVV10": ["0.5 to 3.7", "1.3 to 3.8", "1.8 to 3.9"], "rev-vdW-DF2": ["1.5 to 4.8", "2.2 to 4.7", "2.5 to 4.6"], "optB88-vdW": ["0.2 to 3.1", "0.8 to 3.4", "1.4 to 3.5"], "spread": [1.7, 1.4, 1.1]}, "at_400_C": "By r²SCAN+rVV10, on Mo(110) the precursor binds by 6.8 eV and stays, and is assumed to be taken up at every collision, which is an upper limit, as any barrier on its way in is left out. On fluorinated Si₃N₄ the precursor is taken up by reacting (N–H* + MoCl₅ → N–MoCl₄* + HCl), at about 10^0 s⁻¹, or at about 10^3 s⁻¹ if the product of another path (MoCl₅ → MoCl₄* + Cl*, opening one of the face's Si–N bonds), which can fall back, is used up at once. Its calculated uptake is at least tenfold faster on Mo(110) by r²SCAN+rVV10 and rev-vdW-DF2, but left undecided between the two by optB88-vdW. It's over 1 s⁻¹ on both by r²SCAN+rVV10 and optB88-vdW."}, "run_times": {"about": "Measured hours of all the calculations that this pair draws on, most of which other records share. A card is a GPU.", "programs": ["dft", "dft", "PET-MAD-S 1.6.0", "simple-dftd3 1.7"], "r²SCAN+rVV10": {"core_hours": 354.64}, "rev-vdW-DF2": {"core_hours": 14.88}, "optB88-vdW": {"core_hours": 16.84}, "HSE06-D3(BJ)": {"core_hours": 18.4, "card_hours": 0.01}, "searches, and other runs": {"core_hours": 106.98, "card_hours": 0.09}}}